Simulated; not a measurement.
{"formula": "FrSc5Se8", "space_group": "C2/m", "property": "relaxed structure and formation energy", "method": {"name": "r²SCAN+rVV10", "program": "dft", "known_error": "On compounds with a large volume per atom in our tests, it missed measured formation enthalpies by 0.06 eV per atom and volumes by 1.7% on average."}, "notes": ["A learned potential took the relaxation's first steps, and DFT finished it. No distortion of lower symmetry was looked for, except any that an order of spins or orbitals brings, so the crystal may be unstable against one.", "The values with spin–orbit coupling rest on a further run, with no atom moved. All the others leave it out.", "The hull is built from a list of measured and predicted phases of these elements, in the same method. Most of those were relaxed by a learned potential and then loosely by DFT, which in a few left the potential's cell as it was.", "A label such as Sc1 counts that element's sites, in the structure's order.", "Our list of phases has no other structure of this formula, so none was compared.", "Nearly all the compounds of Fr from which the hull is built are copies of like elements' compounds, so a missing competing phase is likelier than usual.", "Francium has no stable isotope, so this crystal is radioactive.", "The gap in r²SCAN+rVV10 is typically 20 to 30% too narrow, by our tests.", "With spin–orbit coupling a gap in r²SCAN+rVV10 is usually too narrow, so it needn't be nearer the real one than the gap without."], "values": {"formation_energy_eV_per_atom": -1.972, "energy_above_hull_meV_per_atom": 0, "band_gap_eV": 1.36, "gap_is_direct": false, "least_direct_gap_eV": 1.53, "density_g_per_cm3": 4.95, "volume_Å3_per_atom": 25.85, "magnetic_order": "none", "formation_energy_with_spin_orbit_eV_per_atom": -1.971, "band_gap_with_spin_orbit_eV": 1.23, "least_direct_gap_with_spin_orbit_eV": 1.43, "dimensions_of_bonding": 3, "is_polar": false, "nearest_neighbours_Å": {"Sc–Se": 2.62, "Fr–Se": 3.73}, "neighbours": {"Fr": "10 Se (4 at 3.73, 4 at 3.87 and 2 at 3.95 Å) and 2 Fr at 3.88 Å", "Sc1": "6 Se at 2.70 Å [ScSe₆ octahedron]", "Sc2 and Sc3": "6 Se at 2.62 to 2.84 Å and 1 Sc at 3.48 Å [ScSe₆ octahedron, angles 84 to 97°]", "Se1": "4 Sc (1 at 2.69, 2 at 2.70 and 1 at 2.75 Å) and 1 Fr at 3.95 Å", "Se2": "5 Sc (1 at 2.71, 2 at 2.82 and 2 at 2.84 Å)", "Se3 and Se4": "3 Sc at 2.62 to 2.70 Å and 2 Fr at 3.73 to 3.87 Å"}, "lowest_mixture_of_other_formulas": [{"formula": "Sc2Se3", "space_group": "Fddd", "share_of_atoms": 0.714, "formation_energy_eV_per_atom": -1.976, "structure_is_from": "the Materials Project"}, {"formula": "FrScSe2", "space_group": "P6_3/mmc", "share_of_atoms": 0.286, "formation_energy_eV_per_atom": -1.817, "structure_is_by_analogy": true}], "energy_above_that_mixture_meV_per_atom": -42}, "structure": {"cell": {"a": 19.896, "b": 3.882, "c": 9.654, "beta": 103.9}, "sites": [["Fr", "2a", 0, 0, 0], ["Sc", "2d", 0, 0.5, 0.5], ["Sc", "4i", 0.1574, 0, 0.4723], ["Sc", "4i", 0.2045, 0, 0.8439], ["Se", "4i", 0.0761, 0, 0.6583], ["Se", "4i", 0.2641, 0, 0.3429], ["Se", "4i", 0.3323, 0, 0.005], ["Se", "4i", 0.4133, 0, 0.6766]], "relaxed_in": "r²SCAN+rVV10", "before_relaxation": {"source": "a guess, made by putting other elements into another crystal's structure, with its cell estimated from like compounds, by learned potentials and a fit to DFT's volumes", "space_group": "C2/m", "cell": {"a": 20.126, "b": 3.92, "c": 9.799, "beta": 104.42}, "sites": [["Fr", "2a", 0, 0, 0], ["Sc", "2d", 0, 0.5, 0.5], ["Sc", "4i", 0.1568, 0, 0.4726], ["Sc", "4i", 0.2051, 0, 0.843], ["Se", "4i", 0.0768, 0, 0.6553], ["Se", "4i", 0.2636, 0, 0.3439], ["Se", "4i", 0.3321, 0, 0.0087], ["Se", "4i", 0.4142, 0, 0.676]]}}, "notes_on_the_results": {"notes": ["Through its 6 Se, Sc1 shares edges with 6 Sc, and corners with 4 Sc (Sc–Se–Sc 133°). Through its 6 Se, Sc2 shares a face with 1 Sc, edges with 6 Sc, and corners with 4 Sc (Sc–Se–Sc 128 to 134°). Through its 6 Se, Sc3 shares a face with 1 Sc, edges with 4 Sc, and corners with 6 Sc (Sc–Se–Sc 128 to 134°). That count leaves out Fr.", "The formation energy is relative to bcc Fr (a calculated form, as the solid has never been made), hcp Sc (ferromagnetic in r²SCAN+rVV10, unlike the real metal; the moments lower that metal by about 40 meV per Sc atom) and trigonal Se.", "The relaxed crystal is itself among the listed phases, one built by analogy with a form of CsSc₅Se₈.", "No moments survive from a start with parallel spins.", "The band gap is indirect, from the zone-boundary point k = (0, 0, 0.5) to the zone-boundary point k = (0.5, 0.5, −0.5). The least direct gap lies at a point near k = (0.1, 0, 0.26). Here k is in the reciprocal axes of the conventional cell."]}, "run_times": {"relaxation_and_ground_state": ["The learned potential PET-MAD, first guess at the structure, which DFT may not use (14 atoms): 10 s on 4 vCPUs (Intel Xeon).", "r²SCAN+rVV10 single point, 2 runs (14 atoms): 36 s (25 k-points) and 1.8 min (24 k-points, spin-polarised) on 4 vCPUs (Intel Xeon).", "r²SCAN+rVV10 single point (14 atoms, 120 k-points): 30 s on 16 vCPUs (Intel Xeon).", "r²SCAN+rVV10 relaxation (14 atoms, 24 k-points, 7 steps): 67 s on 16 vCPUs (Intel Xeon).", "r²SCAN+rVV10 single point with band energies, 2 runs (14 atoms, 24 k-points): 29 s (bands at 29 k-points) and 34 s (bands at 60 k-points) on 16 vCPUs (Intel Xeon).", "r²SCAN+rVV10 single point with band energies, 2 runs (14 atoms, 24 k-points, bands at 11 k-points): 43 to 60 s each on 4 vCPUs (Intel Xeon).", "r²SCAN+rVV10+SOC single point with band energies, 2 runs (14 atoms, 25 k-points): 1.9 min (bands at 11 k-points) and 17 min (with a search for the band edges over many further k-points) on 16 vCPUs (Intel Xeon).", "Together these used 6.2 vCPU-hours."]}}